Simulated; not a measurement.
{"formula": "Ta2Fe3Sn", "space_group": "P6_3/mmc", "property": "band gap", "method": {"name": "HSE06, without phonons or spin–orbit coupling", "program": "dft", "known_error": "In our tests HSE06 closed several narrow gaps, of up to 0.3 eV, and an optical one of 0.75 eV. A zero can also be false where the real crystal has a lower symmetry."}, "notes": ["The remaining notes are on the crystal's structure and ground state.", "r²SCAN puts the magnetic metals Cr, Fe and Co too low in energy beside many of their compounds, so one that has been made can seem unstable, most of all where that element is among its competing phases. r²SCAN puts grey tin, the reference for Sn, about 0.1 eV per atom too far below white tin, the metal (against the real difference in Mehl et al., arXiv:2010.07168). So a metal's formation energy can be about 0.1 eV too high for each Sn atom, as our fit to measured intermetallics also finds, with a wide scatter. That changes its energy above the hull only where elemental Sn is a competing phase.", "r²SCAN can give a metal moments that are too large, or that the real one lacks, and can choose the wrong order."], "structure": {"cell": {"a": 4.963, "c": 8.401}, "sites": [["Ta", "4f", "1/3", "2/3", 0.0675], ["Fe", "6h", 0.8237, 0.6474, 0.25], ["Sn", "2a", 0, 0, 0]], "relaxed_in": "r²SCAN", "starting_structure": "a guess, made by putting other elements into a structure that a learned potential had relaxed, and scaling its cell"}, "values": {"band_gap_eV": 0.0}, "ground_state": {"method": "r²SCAN", "program": "dft", "energy_above_hull_meV_per_atom": 49, "band_gap_eV": 0.0, "band_gap_with_spin_orbit_eV": 0.0, "magnetic_order": "antiferromagnetic"}, "run_times": {"this_property": ["HSE06 single point with band energies (12 atoms, 144 k-points, bands at 9 k-points, spin-polarised): 3.3 min on 16 vCPUs (AMD EPYC).", "HSE06 single point (12 atoms, 144 k-points, spin-polarised): 1.9 min on 16 vCPUs (AMD EPYC).", "Together these used 83 vCPU-minutes."]}}